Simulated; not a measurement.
{"formula": "RbVF3", "space_group": "Pm-3m", "property": "lattice thermal conductivity", "of": {"temperature_K": 600}, "method": {"name": "the phonons' Boltzmann equation with three-phonon, four-phonon and isotope scattering but none by spins, and wave-like tunnelling between branches, on forces from r²SCAN+U", "program": "The DFT code, phono3py 4.13 and FourPhonon 1.3, with our own scripts for the force constants", "known_error": "In our tests near 300 K, some in PBEsol, crystals that were too anharmonic for this method or had imaginary modes came out at 0.3 to 4 times the measured value."}, "notes": ["The forces are those of the antiferromagnetic state that was calculated, at 0 K. Heat that the spins carry is left out, and so is their scattering of phonons. That scattering would lower the lattice's part, above all where the spins are disordered. In our test at 300 K, MnF₂, MnO and MnTe, and NiO and Fe₂O₃ with a U, came out at 0.7 to 1.4 times their measured conductivities, but Cr₂O₃ at 3.4 times.", "Wavevectors q are in the reciprocal axes of the conventional cell.", "The remaining notes are on the crystal's structure and ground state.", "In our tests on five chlorides and bromides, the gap in r²SCAN with a U was up to 1.5 eV too narrow. We have tested no fluoride, whose gap may be several eV too narrow.", "r²SCAN+U can choose the wrong magnetic order, or give one to a crystal that really has none."], "caution": "Some of these results are doubtful; see the notes after them.", "structure": {"cell": {"a": 4.188}, "sites": [["Rb", "1a", 0, 0, 0], ["V", "1b", 0.5, 0.5, 0.5], ["F", "3c", 0, 0.5, 0.5]], "relaxed_in": "r²SCAN+U (U = 1 eV on V)", "starting_structure": "a measured one from the Crystallography Open Database"}, "values": {"conductivity_W_per_m_K": null}, "ground_state": {"method": "r²SCAN+U", "program": "dft", "energy_above_hull_meV_per_atom": 0, "magnetic_order": "antiferromagnetic"}, "notes_on_the_results": {"notes": ["The conductivity isn't settled, since in displacements as large as thermal motion's at 600 K the cubic forces are 31.3% of the harmonic ones, and we trust force constants of the lattice at rest only up to 30%. The fitted force constants give no imaginary phonon.", "Its phonons' widths are on average 8.4% of their frequencies, where we trust this perturbation theory only up to 8%. Without four-phonon scattering, whose calculated rates are unsure once they are so high, the mean width would be 5.2%. The solution itself came to 2.05 W/(m K), as a mean over directions. That and the figures below may be far off, and count as no values. In our tests, crystals that were too anharmonic mostly came out at 0.4 to 0.9 times their measured conductivities, but CuI at 4 times. The force constants were fitted to the forces in 46 randomly displaced supercells, with Born charges found by perturbation theory with PBEsol+U, on the crystal as relaxed in that, with a U of 2.4 eV on V.", "The heat capacity is 2.73 MJ/(m³ K). In displacements as large as classical thermal motion's, the cubic forces are 31% of the harmonic ones. The strongest bonds set that figure, which says little of a loosely held atom. Over all the modes, most of which carry little heat, the phonons' widths are on average 8.4% of their frequencies, and would be 5.2% without four-phonon scattering. Four-phonon collisions make 23% of the scattering of those that carry the heat.", "Half of the heat is carried by phonons below 130 cm⁻¹, and nine tenths below 294, in a spectrum that reaches 518 and whose widest gap runs from 345 to 406. Half is carried by free paths of over 2.3 nm, in modes that hold 4.2% of the heat capacity. Half is carried by phonons that are faster than 2.9 km/s, and half by those that live longer than 0.71 ps. These medians follow whichever modes still carry the heat, so more scattering can raise them.", "By frequency, in steps of 50 cm⁻¹ from zero, the shares of the heat are 28, 17, 10, 8, 10, 19 and 7%, with 1% above 350. By branch, counted from the lowest at each wavevector, the first 6 carry 13, 14, 18, 4, 5 and 5%, and the other 9 together 41%.", "These are the 8 modes with the largest shares of the heat on this mesh of 2,197 wavevectors, each with its number of equivalent wavevectors, its frequency, speed and lifetime, and their joint share: branch 3 at q = (1/13, 0, 0), ×6, 36 cm⁻¹, 5.5 km/s, 13 ps, 6.5%; branch 3 at q = (1/13, 1/13, 0), ×12, 45 cm⁻¹, 4.9 km/s, 6.0 ps, 4.1%; branch 2 at q = (1/13, 1/13, 0), ×12, 31 cm⁻¹, 3.3 km/s, 11 ps, 3.4%; branch 2 at q = (2/13, 1/13, 0), ×24, 43 cm⁻¹, 3.1 km/s, 4.0 ps, 1.7%; branch 3 at q = (2/13, 1/13, 0), ×24, 69 cm⁻¹, 4.0 km/s, 2.2 ps, 1.6%; branch 2 at q = (1/13, 0, 0), ×6, 16 cm⁻¹, 2.6 km/s, 14 ps, 1.6%; branch 1 at q = (1/13, 0, 0), ×6, 16 cm⁻¹, 2.6 km/s, 14 ps, 1.6%; branch 10 at q = (6/13, 5/13, 4/13), ×48, 258 cm⁻¹, 4.8 km/s, 0.83 ps, 1.6%. The modes nearest Γ also stand for the longer waves that the mesh misses, so their shares, and those of the lowest frequencies, depend on the mesh. The four-phonon rates are sampled at random, so the lifetime and share of a mode that is scattered mostly that way can be far off.", "It would be 33% higher without four-phonon scattering, the same with one isotope of each element, and 1% lower by relaxation times, which treat every collision as resisting the flow. Tunnelling between modes gives 17% of it, or 0.34 W/(m K), which is left out of the shares of the heat above. Our own correction for the longest sound waves, which phono3py's mesh samples poorly, gives 7% of the conductivity. In grains of 100 nm, whose walls scatter every phonon, it is 1.88 W/(m K), or 92% as much. That includes 0.34 W/(m K) of tunnelling, which was calculated again with the walls' scattering added to the modes' widths. Of the heat in those grains, tunnelling aside, half is carried below 145 cm⁻¹ and nine tenths below 296, and the lowest three branches carry 41%. Tunnelling isn't calculated again for the mean values without four-phonon scattering and with one isotope of each element, but is held at 0.34 W/(m K).", "By the fitted force constants, the lowest optical mode at Γ is 116 cm⁻¹, with 56% of its kinetic energy on Rb, 23% on V and 21% on F; and the lowest mode of the waves that double the cell, at X, is 81 cm⁻¹, moving the atoms mostly across the wavevector, with 97% of its kinetic energy on Rb. A mode can be low because its atoms are heavy, so these shares needn't show which atom is held most loosely.", "At 600 K its phonons are strongly damped. Heat then also shifts their frequencies, which is left out, and can change the value by a third or more.", "A separate calculation of its harmonic spectrum, by frozen waves, found no imaginary mode at its own wavevectors."]}, "run_times": {"this_property": ["Drawing of randomly displaced supercells: 1 s on 4 vCPUs (AMD EPYC).", "r²SCAN+U single point, 34 runs (spin-polarised): from 9 s to 36 s (both of those: 50 atoms, 4 k-points) on 16 vCPUs, summing to 9.8 min.", "r²SCAN+U single point, 16 runs (spin-polarised): from 39 s to 49 s (both of those: 40 atoms, 4 k-points) on 4 vCPUs (Intel Xeon), summing to 12 min.", "PBEsol+U single point, 2 runs (10 atoms, spin-polarised): 8 s (4×4×4 k-mesh) and 11 s (7×7×7 k-mesh) on 4 vCPUs (Intel Xeon).", "PBEsol+U relaxation (10 atoms, 4×4×4 k-mesh, spin-polarised, 4 steps): 12 s on 4 vCPUs (Intel Xeon).", "PBEsol+U single point with band energies, 3 runs (10 atoms, 7×7×7 k-mesh, spin-polarised): from 11 s (bands at 12 k-points) to 15 s (bands at 33 k-points) on 4 vCPUs (Intel Xeon), summing to 40 s.", "PBEsol+U DFPT permittivity and Born charges with their ground state (10 atoms, 4×4×4 k-mesh, further k-points of its own for the field's response, spin-polarised): 28 s on 4 vCPUs (Intel Xeon).", "phono3py and FourPhonon, phonon Boltzmann transport with three-phonon scattering and randomly sampled four-phonon processes, after a fit of force constants to given forces (5 atoms, 2,197 three-phonon q-points): 87 s on 16 vCPUs (AMD EPYC).", "Together these used 3.9 vCPU-hours."]}}